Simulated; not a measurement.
{"material": "amorphous B₄₈N₃₉C₈H₅ at 3.013 g/cm³", "nominal_atomic_percent": {"B": 48.0, "C": 8.0, "H": 5.0, "N": 39.0}, "how_its_cells_were_made": "Learned potentials (NEPs) cooled 6 melts of about 103 atoms (starting temperature 4000 K) at 8.8 to 140 K/ps, at the stated density. Of several coolings of each, the amorphous one of lowest energy was annealed by the learned potential PET-MAD. The amorphous ones were 6 from NEP89. VASP, in r²SCAN+rVV10 without spin, then relaxed each glass's atoms at 0 K. Springs hindered gas molecules from forming while it was hot. The density is an input. So fast a quench leaves far more dangling bonds than a real film has, and the composition may really crystallise or unmix.", "cell": "Number 5 of 6. One cell's values scatter about the glass's.", "atoms_in_the_cell": {"B": 49, "C": 8, "H": 5, "N": 40}, "structure": {"method": "A learned potential's quench, last relaxed in r²SCAN+rVV10 by our DFT code.", "cubic_cell_side_angstrom": 8.691, "positions_angstrom": {"B": [[7.88, 5.85, 4.61], [1.08, 7.5, 4.62], [2.11, 3.83, 6.51], [4.7, 2.16, 4.92], [8.02, 0.54, 8.37], [6.82, 5.15, 7.18], [0.21, 3.65, 4.69], [5.3, 1.84, 0.2], [7.45, 4.59, 0.82], [1.66, 0.96, 7.9], [2.24, 6.15, 6.69], [2.98, 0.48, 3.83], [0.79, 3.41, 1.61], [0.76, 7.32, 7.59], [7.31, 2.86, 2.69], [2.54, 3.03, 0.03], [1.78, 5.38, 0.42], [0.1, 4.95, 7.15], [4.93, 1.91, 2.96], [2.57, 2.96, 3.53], [4.58, 3.74, 7.82], [6.64, 0.42, 2.05], [7.28, 2.13, 5.11], [6.13, 4.05, 4.02], [5.62, 8.05, 8.29], [2.08, 7.22, 2.42], [5.97, 1.74, 7.12], [3.93, 0.98, 8.61], [6.13, 6.28, 2.32], [2.29, 8.61, 5.72], [0.27, 1.28, 1.82], [5.48, 6.59, 4.14], [0.74, 8.59, 0.95], [3.45, 6.98, 4.52], [5.73, 3.65, 6.47], [3.85, 4.7, 4.89], [1.89, 5.25, 4.26], [7.45, 8.21, 5.05], [7.04, 7.55, 0.31], [8.47, 2.55, 6.97], [3.58, 5.46, 2.28], [3.12, 7.49, 8.45], [4.29, 8.24, 1.92], [2.05, 1.03, 1.69], [4.7, 6.29, 6.7], [7.23, 7.37, 6.52], [5.05, 8.43, 5.67], [5.31, 4.0, 1.55], [0.61, 1.26, 4.52]], "C": [[0.59, 3.63, 6.32], [5.36, 4.98, 7.27], [3.76, 1.08, 7.08], [6.42, 0.88, 8.38], [1.37, 2.29, 2.51], [1.15, 2.59, 4.04], [8.28, 7.43, 2.7], [7.06, 7.56, 1.93]], "H": [[4.11, 4.64, 1.57], [5.76, 8.59, 3.71], [0.19, 4.91, 3.1], [5.76, 1.72, 4.36], [5.75, 5.57, 0.39]], "N": [[0.69, 7.58, 2.05], [8.14, 3.82, 1.8], [1.17, 5.84, 7.81], [1.58, 0.25, 4.42], [5.0, 3.64, 5.12], [1.7, 3.96, 0.68], [3.03, 4.47, 3.49], [0.25, 1.46, 7.7], [6.95, 2.6, 6.47], [5.72, 3.22, 2.74], [2.57, 1.59, 0.37], [2.53, 1.0, 6.67], [8.0, 7.68, 7.82], [4.24, 8.2, 0.38], [3.12, 3.49, 7.48], [4.43, 6.07, 5.06], [2.15, 6.68, 3.89], [1.65, 8.18, 8.46], [4.65, 6.7, 2.64], [2.5, 4.97, 5.66], [5.6, 7.55, 6.81], [7.42, 3.23, 4.2], [5.25, 0.67, 2.33], [7.75, 4.72, 8.18], [4.85, 1.21, 6.17], [6.16, 5.2, 1.27], [3.64, 8.29, 4.98], [8.35, 7.26, 4.13], [2.51, 6.14, 1.43], [3.66, 1.91, 3.81], [4.96, 3.21, 0.47], [7.63, 1.44, 2.28], [0.39, 5.0, 4.11], [5.98, 8.03, 4.53], [7.98, 0.92, 4.9], [2.9, 8.6, 2.42], [7.69, 5.84, 6.15], [6.53, 5.55, 3.8], [3.41, 6.66, 7.35], [1.41, 7.39, 6.12]]}}, "density": {"method": "It's an input.", "g_per_cm3": 3.01}, "pressure": {"method": "The static pressure at that density, in r²SCAN+rVV10 by our DFT code.", "known_error": "It was within 1.5 GPa of VASP's in 19 films. It depends on the quench, and isn't a prediction of a deposited film's stress.", "caution": "Some of these results are doubtful; see the notes after them.", "gpa": 13.4, "notes_on_the_results": {"caution": ["At this density the quenched network is strongly compressed, so the values below aren't those of a film that is free of stress."]}}, "thermal_conductivity": {"method": "Calculated by the harmonic theory of Allen and Feldman, in r²SCAN+rVV10 without spin, by our plane-wave PAW DFT code. That relaxed the cell's atoms again at its volume, to 0.003 eV/Å, and found its force constants by perturbation theory, at 500 eV and the k-point (¼, ¼, ¼). They were interpolated to 4×4×4 wavevectors, with the long-ranged forces of the Born charges. A mode's diffusivity sums its couplings to the others by the heat flux, and we gave that sum's delta function a Gaussian's standard deviation of 2.6 meV, which is four spacings of the lower half of the modes. The modes have Bose–Einstein statistics, and the structure is frozen at every temperature. Anharmonicity, the long free paths of sound waves, any electrons' heat and a film's interfaces are left out.", "known_error": "It failed its check, and can read far too low. For 17 films of silicon nitride, silicon and carbon at room temperature, it gave a median 0.7 of the measured value, and 0.4 to 1.0 for eight in ten. It told them apart no better than one constant does. Hydrogenated silicon came out at a third of the measured value, and a bulk diamond-like carbon at under a tenth. Three carbon films read 0.8 to 1.5 at room temperature, and 0.4 to 0.9 at 100 K.", "cautions": ["Some of these results are doubtful; see the notes after them."], "at_300_k_w_per_m_k": 2.09, "along_x_y_and_z_at_300_k_w_per_m_k": [2.37, 2.06, 1.83], "by_temperature_w_per_m_k": {"100 K": 0.439, "150 K": 0.868, "200 K": 1.32, "250 K": 1.73, "300 K": 2.09, "400 K": 2.62, "500 K": 2.97, "600 K": 3.2}, "notes_on_the_results": {"cautions": ["In this cell, halving or doubling the Gaussian changes the value at 100 K by 32%."]}}, "dielectric_response": {"method": "Perturbation theory in r²SCAN+rVV10 by our DFT code, on a shifted 2×2×2 mesh, with the ions' part from the harmonic modes at Γ. One soft mode can dominate that part in a cell.", "known_error": "These weren't checked against measurements, and defect levels in a quenched cell's gap can inflate them. In 16 cells the electronic constant was a median 7% above that of a method in VASP, and the static one 11%.", "electronic_dielectric_constant": 5.78, "static_dielectric_constant": 11.1, "mean_born_charges_e": {"B": 1.88, "C": -0.95, "H": 0.1, "N": -2.13}}, "run_times": ["r²SCAN+rVV10 relaxation, perturbation theory with a field and Allen–Feldman sums in our DFT code (102 atoms): 370 s on 16 vCPUs (AMD EPYC)."]}